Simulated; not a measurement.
{"formula": "Mg2(BO3)F", "space_group": "Pnma", "property": "refractive index and optical absorption", "method": {"name": "r²SCAN by independent particles, moved to HSE06's gap, without excitons, local fields, phonons or spin–orbit coupling", "program": "dft", "known_error": "In our tests on 54 crystals with direct gaps over 1.2 eV, it missed the refractive index measured below the gap by 3% on average, while Abbe numbers were about a quarter too high, and absorption near the edge was often only half the measured."}, "notes": ["The onsets share the error of HSE06's gap. In our tests on 19 crystals other than halides to which it gave over 6 eV, HSE06 missed the measured gap, mostly an edge of absorption, by 0.65 eV on average, and was usually too narrow.", "The remaining notes are on the crystal's structure and ground state.", "The gap in r²SCAN is typically 20 to 30% too narrow, by our tests."], "values": {"refractive_index_at_long_wavelengths": 1.57, "electronic_permittivity": 2.46, "refractive_index_at_589_nm": 1.58, "refractive_index_at_589_nm_by_polarisation": {"along a": 1.59, "along b": 1.55, "along c": 1.59}, "birefringence_at_long_wavelengths": 0.042, "birefringence_at_589_nm": 0.043, "abbe_number": 83, "onset_of_direct_absorption_at_1_per_μm_eV": 6.9, "onset_above_band_gap_eV": 0.37, "onset_of_direct_absorption_at_10_per_μm_eV": 8.6, "direct_absorption_at_589_nm_per_μm": 0, "efficiency_of_an_ideal_solar_cell_0.5_μm_thick_by_direct_absorption_percent": 0.0}, "structure": {"cell": {"a": 9.328, "b": 3.092, "c": 9.41}, "sites": [["Mg", "4c", 0.1017, 0.25, 0.1813], ["Mg", "4c", 0.1345, 0.25, 0.57], ["B", "4c", 0.173, 0.25, 0.87], ["O", "4c", 0.0285, 0.25, 0.857], ["O", "4c", 0.2387, 0.25, 0.0025], ["O", "4c", 0.2569, 0.25, 0.7483], ["F", "4c", 0.0081, 0.25, 0.39]], "relaxed_in": "r²SCAN", "starting_structure": "a measured one from the Crystallography Open Database"}, "ground_state": {"method": "r²SCAN", "program": "dft", "energy_above_hull_meV_per_atom": 4, "magnetic_order": "none"}, "notes_on_the_results": {"notes": ["Every transition is moved up by 1.13 eV, which makes the least direct gap 6.57 eV, as in HSE06. The band gap in HSE06 is 6.54 eV, and without phonons nothing is absorbed between the two.", "The transition across r²SCAN's least direct gap, at Γ, is weak: its Kane energy 2|p|²/m is 0.65 eV, as a mean over polarisations (0.00 along a, 0.00 along b and 2.0 along c). The first transition at that point whose mean Kane energy is 1 eV or more lies 0.98 eV higher.", "Direct absorption that is under 1 per μm, but can still matter in a thick piece, begins at the least direct gap of 6.57 eV.", "Some polarisation reaches 1 per μm at 6.61 eV, and at 8.12 eV all of them do, a spread of 1.51 eV. By axis, it is first reached at 7.64 eV along a, 8.12 eV along b and 6.61 eV along c.", "Up to 14 eV, the mean ε₂, smoothed, has peaks of 2.4 at 10.8 eV and 2.6 at 12.1 eV."]}, "run_times": {"this_property": ["HSE06 single point with band energies (28 atoms, 24 k-points, bands at 2 k-points): 84 s on 16 vCPUs (AMD EPYC).", "r²SCAN single point with independent-particle optics, 2 runs (28 atoms, 81 k-points): 11 s (1 k-point for the optics, 46 empty bands) and 3.4 min (67 empty bands) on 4 vCPUs (AMD EPYC).", "Together these used 37 vCPU-minutes."]}}